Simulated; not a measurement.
{"formula": "K3ScSi2O7", "space_group": "P6_3/mmc", "property": "quasiparticle band gap", "method": {"name": "G₀W₀ from r²SCAN, without phonons or spin–orbit coupling", "program": "dft", "known_error": "In our tests on 25 oxides such as SnO₂, CaO and LaAlO₃, G₀W₀ from r²SCAN missed 12 measured band gaps by 0.4 eV on average, either way, and lay 0.3 above 13 edges of absorption."}, "notes": ["Excitons absorb light below this gap: by some tens of meV in a covalent semiconductor, by up to several tenths of an eV in an oxide, and by 1 to 4 eV where molecular ions or separate groups, such as NO₂⁻ or VO₄³⁻, hold them.", "The DFT code gives the quasiparticle levels, and our own scripts extrapolate them in plane waves and k-points and interpolate them onto a denser mesh of k-points."], "caution": "Some of these results are doubtful; see the notes after them.", "values": {"band_gap_eV": 6.39, "gap_type": "direct", "valence_top_at": "Γ", "conduction_bottom_at": "Γ", "least_direct_gap_eV": 6.39, "numerical_error_eV": 0.11, "quasiparticle_weight_at_valence_top": 0.79, "quasiparticle_weight_at_conduction_bottom": 0.87, "gap_between_the_same_states_in_r²SCAN_eV": 4.2, "gap_between_the_same_states_with_bare_exchange_eV": 13.2}, "structure": {"cell": {"a": 5.617, "c": 13.713}, "sites": [["K", "2b", 0, 0, 0.25], ["K", "4f", "1/3", "2/3", 0.5914], ["Sc", "2a", 0, 0, 0], ["Si", "4f", "1/3", "2/3", 0.1292], ["O", "2c", "1/3", "2/3", 0.25], ["O", "12k", 0.175, 0.35, 0.0922]], "relaxed_in": "r²SCAN", "starting_structure": "a measured one from the Crystallography Open Database"}, "ground_state": {"method": "r²SCAN", "program": "dft", "energy_above_hull_meV_per_atom": 0, "band_gap_eV": 4.2, "magnetic_order": "none"}, "notes_on_the_results": {"notes": ["Those differ slightly, which adds to the error of any difference between the runs, and can by itself fail a check.", "On 18 k-points, with the screening and the empty bands cut off at 100 eV, G₀W₀'s gap is an unconverged 5.70 eV. Extrapolating the mesh, from 9 and 18 points, changes that by −0.01 eV. Extrapolating the basis, by runs with harder PAW files and cutoffs of up to 260 eV on a coarser mesh, and by a remainder that is fitted to higher cutoffs in small cells, changes it by +0.70 eV. The numerical error is about ±0.11 eV, mostly from the basis."]}, "run_times": {"this_property": ["G₀W₀@r²SCAN quasiparticle energies with their ground state, 2 runs (26 atoms, 939 bands, 100 eV screening cutoff): 28 s (9 k-points) and 42 s (4 k-points) on 4 vCPUs (Intel Xeon).", "G₀W₀@r²SCAN quasiparticle energies with their ground state (26 atoms, 18 k-points, 939 bands, 100 eV screening cutoff): 18 s on 16 vCPUs (AMD EPYC).", "G₀W₀@r²SCAN quasiparticle energies with their ground state (26 atoms, 4 k-points, 1,003 bands, 105 eV screening cutoff): 14 min on 4 vCPUs (Intel Xeon).", "G₀W₀@r²SCAN quasiparticle energies with their ground state (26 atoms, 4 k-points, 1,891 bands, 165 eV screening cutoff): 4.8 min on 16 vCPUs (Intel Xeon).", "G₀W₀@r²SCAN quasiparticle energies with their ground state (26 atoms, 4 k-points, 3,654 bands, 260 eV screening cutoff): 19 min on 60 vCPUs (Intel Xeon).", "r²SCAN single point with band energies (26 atoms, 32 k-points, bands at 4 k-points): 16 s on 4 vCPUs (Intel Xeon).", "Together these used 21 vCPU-hours."]}}